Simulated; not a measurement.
{"formula": "Pd2HfAl", "space_group": "Fm-3m", "property": "relaxed structure and ground state", "method": {"name": "PBE+D3", "program": "dft", "in_general": "The crystal is relaxed with density functional theory in a plane-wave PAW code, using PBE+D3, with spin. That is PBE, a GGA functional, with the D3(BJ) correction for dispersion forces. DFT starts from a learned potential's guess (PET-MAD or PET-OMat) where that lies near the starting structure, and from the starting structure too where the guess goes far. A few collinear magnetic orders are tried wherever a moment survives, and the relaxation keeps the starting symmetry unless such an order lowers it. All this is at 0 K, for perfectly ordered crystals, without zero-point energy, spin–orbit coupling or a Hubbard U."}, "values": {"volume_Å3_per_atom": 16.09, "density_g_per_cm3": 10.8, "formation_energy_eV_per_atom": -0.812, "band_gap_eV": 0.0, "magnetic_order": "none"}, "structure": {"cell": {"a": 6.361}, "sites": [["Pd", "8c", 0.25, 0.25, 0.25], ["Hf", "4a", 0, 0, 0], ["Al", "4b", 0.5, 0.5, 0.5]], "relaxed_in": "PBE+D3", "starting_structure": "a calculated one from the Materials Project", "before_relaxation": {"space_group": "Fm-3m", "cell": {"a": 6.379}, "sites": [["Pd", "8c", 0.25, 0.25, 0.25], ["Hf", "4a", 0, 0, 0], ["Al", "4b", 0.5, 0.5, 0.5]]}}, "notes_on_the_results": {"notes": ["Relaxed Pd₂HfAl: space group Fm-3m, 4 atoms in the primitive cell, 16.09 Å³ per atom, 10.80 g/cm³", "Neighbours: Pd has 4 Hf at 2.75 Å, 4 Al at 2.75 Å and 6 Pd at 3.18 Å. Hf has 8 Pd at 2.75 Å and 6 Al at 3.18 Å. Al has 8 Pd at 2.75 Å and 6 Hf at 3.18 Å.", "Formation energy: −0.812 eV per atom, from fcc Pd (space group Fm-3m), hcp Hf (space group P6_3/mmc) and fcc Al (space group Fm-3m).", "Magnetism: no moments. No lower state came from starting with parallel spins.", "Band gap (PBE+D3): none, so it is a metal. The density of states at the Fermi level, averaged over about 0.1 eV, is 0.58 per eV per atom."]}, "run_times": {"this_calculation": ["PBE+D3 single point, 4 runs (4 atoms): from 4 s (5×5×5 k-mesh, spin-polarised) to 4 s (8×8×8 k-mesh, spin-polarised, light settings) on 4 vCPUs (Intel Xeon), summing to 16 s.", "PBE+D3 relaxation, 2 runs (4 atoms): 5 s (8×8×8 k-mesh, 5 steps) and 11 s (15×15×15 k-mesh, 4 steps) on 4 vCPUs (Intel Xeon).", "PBE+D3 single point with band energies (4 atoms, 9×9×9 k-mesh, bands at 132 k-points): 6 s on 4 vCPUs (Intel Xeon).", "s-dftd3, D3 dispersion energies at several volumes (4 atoms): 1 s on 4 vCPUs (Intel Xeon).", "Together these used 2.6 vCPU-minutes."]}}